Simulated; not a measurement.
{"formula": "Cu3PSe4", "space_group": "I-42m", "property": "Seebeck coefficient against doping and temperature", "of": {"carriers": "holes"}, "method": {"name": "Boltzmann equation at a constant relaxation time, on HSE06's bands with spin–orbit coupling, as our own script fitted them to its levels and r²SCAN's", "program": "The DFT code and BoltzTraP2 26.3.1", "known_error": "In our tests on 16 doped crystals with gaps under 1 eV in r²SCAN, it missed 66 measured coefficients by 20 μV/K in the median, and nine in ten by under 70."}, "notes": ["BoltzTraP2 interpolated the bands from 235 k-points that symmetry leaves distinct, and misses further points near the edges by about 1 meV.", "Each mass is that of one parabolic band with as many holes and the same conductivity or Seebeck coefficient. Those are of the holes alone, and count the undoped crystal's own among them.", "The values without an axis are for grains of all orientations side by side.", "While one sign of carrier conducts, the coefficient depends on how the relaxation time changes with energy, and not on its length. The second set of values has scattering in proportion to the density of states, which in doped crystals missed measurements by more, nearly always falling short, and sometimes had the wrong sign.", "Doping only moves the Fermi level in the static crystal's bands, which is crude at 10²¹ per cm³. Phonon drag and polarons are left out, and whether the crystal can be so doped or so heated isn't calculated.", "The remaining notes are on the crystal's structure and ground state.", "r²SCAN puts Cu's and Ag's filled d levels too high, so such a compound's gap is typically 0.6 to 1.1 eV too narrow, and can close."], "caution": "Some of these results are doubtful; see the notes after them.", "values": {"net_doping_per_cm3": [1e+18, 1e+19, 1e+20, 1e+21], "seebeck_coefficient_microvolt_per_K": {"300 K": [502, 311, 146, 55], "600 K": [624, 427, 241, 107], "900 K": [477, 498, 309, 150]}, "seebeck_coefficient_with_scattering_by_density_of_states_microvolt_per_K": {"300 K": [396, 215, 88, 19], "600 K": [526, 332, 156, 36], "900 K": [238, 393, 211, 62]}, "seebeck_coefficient_by_axis_microvolt_per_K": {"a": {"300 K": [503, 311, 146, 55], "600 K": [624, 428, 241, 109], "900 K": [441, 499, 311, 152]}, "c": {"300 K": [502, 309, 146, 54], "600 K": [624, 427, 241, 104], "900 K": [548, 497, 306, 145]}}, "conductivity_over_relaxation_time_1e18_per_ohm_m_s": {"300 K": [0.044, 0.44, 4.4, 41], "600 K": [0.043, 0.43, 4.3, 39], "900 K": [0.055, 0.41, 4.0, 36]}, "conductivity_over_relaxation_time_by_axis_1e18_per_ohm_m_s": {"a": {"300 K": [0.043, 0.43, 4.3, 40], "600 K": [0.042, 0.42, 4.2, 38], "900 K": [0.055, 0.4, 3.9, 36]}, "c": {"300 K": [0.048, 0.47, 4.7, 44], "600 K": [0.046, 0.46, 4.6, 42], "900 K": [0.055, 0.43, 4.2, 38]}}, "undoped_seebeck_coefficient_microvolt_per_K": {"600 K": -129, "900 K": -46}, "undoped_seebeck_coefficient_with_scattering_by_density_of_states_microvolt_per_K": {"600 K": -391, "900 K": -272}, "undoped_seebeck_coefficient_by_axis_microvolt_per_K": {"a": {"600 K": -206, "900 K": -116}, "c": {"600 K": 60, "900 K": 135}}, "undoped_conductivity_over_relaxation_time_1e18_per_ohm_m_s": {"600 K": 0.0011, "900 K": 0.039}, "undoped_conductivity_over_relaxation_time_by_axis_1e18_per_ohm_m_s": {"a": {"600 K": 0.0012, "900 K": 0.042}, "c": {"600 K": 0.00095, "900 K": 0.032}}, "undoped_carriers_of_each_sign_per_cm3": {"600 K": 1e+16, "900 K": 4.1e+17}, "fermi_level_below_the_valence_band_top_eV": {"300 K": [-0.07, -0.01, 0.08, 0.27], "600 K": [-0.22, -0.1, 0.04, 0.25], "900 K": [-0.38, -0.22, -0.03, 0.21]}, "conductivity_mass_in_electron_masses": {"300 K": [0.63, 0.64, 0.64, 0.69], "600 K": [0.65, 0.65, 0.65, 0.72], "900 K": [0.69, 0.69, 0.7, 0.78]}, "seebeck_mass_in_electron_masses": {"300 K": [1.1, 1.1, 1.3, 1.9], "600 K": [1.4, 1.4, 1.5, 2.0], "900 K": [1.6, 1.6, 1.7, 2.0]}, "highest_power_factor_over_relaxation_time_1e10_W_per_m_K2_s": {"300 K": 12, "600 K": 45, "900 K": 81}, "doping_at_that_power_factor_per_cm3": {"300 K": 1e+21, "600 K": 1e+21, "900 K": 1e+21}, "seebeck_coefficient_at_that_power_factor_microvolt_per_K": {"300 K": 55, "600 K": 107, "900 K": 150}, "with_a_coefficient_of_at_least_100_microvolt_per_K": {"highest_power_factor_over_relaxation_time_1e10_W_per_m_K2_s": {"300 K": 10}, "doping_at_that_power_factor_per_cm3": {"300 K": 2e+20}, "seebeck_coefficient_at_that_power_factor_microvolt_per_K": {"300 K": 101}}, "gap_of_these_bands_eV": 0.89}, "structure": {"cell": {"a": 5.497, "c": 10.826}, "sites": [["Cu", "2a", 0, 0, 0], ["Cu", "4d", 0, 0.5, 0.25], ["P", "2b", 0, 0, 0.5], ["Se", "8i", 0.239, 0.239, 0.3767]], "relaxed_in": "r²SCAN", "starting_structure": "a calculated one from the Open Quantum Materials Database"}, "ground_state": {"method": "r²SCAN", "program": "dft", "energy_above_hull_meV_per_atom": 0, "magnetic_order": "none"}, "notes_on_the_results": {"notes": ["The bands are r²SCAN's, corrected by a fit to HSE06's own levels at 48 k-points. Near the edges the fit misses a point that is left out of it by about 8 meV, on average.", "The bands have a gap of 0.89 eV, against a gap of 0.23 eV in r²SCAN with spin–orbit coupling. HSE06 was made self-consistent on a thin k-mesh, which can widen a narrow gap by about 0.05 eV.", "Within 0.3 eV of their top, the valence bands have maxima at Γ (one valley), at Γ (one valley, 0.02 eV lower) and at Γ (one valley, 0.23 eV lower).", "The undoped crystal's own electrons and holes change the coefficient by 10 μV/K or more up to 10¹⁸ per cm³ at 900 K, and the second set's often at heavier doping and lower temperature too. Those values hang on the gap, and on giving electrons and holes the same relaxation time.", "The undoped values hang on the gap, and the coefficient above all on the assumption that electrons and holes have the same relaxation time. At 600 K they hold only for a perfect crystal, since a real one's defects can outnumber so few carriers. At 300 K the gap is too wide for the sums to give them.", "The highest power factor is sought among the dopings of 10¹⁷ to 10²¹ per cm³ that give the coefficient the carriers' own sign, and leave the Fermi level within 0.5 eV of the gap. At 300, 600 and 900 K it is still rising at one of those limits. At 300 K its coefficient is under 100 μV/K in size, so the carriers' own conduction of heat would leave a poor thermoelectric."]}, "run_times": {"this_property": ["r²SCAN+SOC single point with band energies, 6 runs (8 atoms, 147 k-points): from 11 s (bands at 12 k-points) to 41 s (bands at 111 k-points) on 16 vCPUs (AMD EPYC), summing to 2.2 min.", "r²SCAN+SOC single point with band energies, 2 runs (8 atoms, 147 k-points): 32 s (bands at 6 k-points) and 34 s (bands at 5 k-points) on 4 vCPUs (AMD EPYC).", "Gaussian-process model of a hybrid's correction to the bands, 4 runs: 2 s each on 4 vCPUs (Intel Xeon), summing to 8 s.", "HSE06+SOC single point with band energies, 3 runs (8 atoms, 3×3×3 k-mesh, light settings): from 1.7 min (bands at 12 k-points) to 1.9 min (bands at 18 k-points) on 16 vCPUs (AMD EPYC), summing to 5.3 min.", "BoltzTraP2, band interpolation and Boltzmann transport (8 atoms, 12 bands, 235 irreducible k-points): 10 s on 4 vCPUs (Intel Xeon).", "BoltzTraP2, band interpolation and search for valleys (8 atoms, 12 bands, 235 irreducible k-points): 12 s on 4 vCPUs (Intel Xeon).", "Together these used 2.1 vCPU-hours."]}}